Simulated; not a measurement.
{"what": "Decomposition of SiO in the gas", "formula": "SiO", "about": "The first step by which one uncharged molecule falls into two, in the gas, which competes with atomic layer deposition. Routes of several steps, chains of radicals, reactions between molecules and those on surfaces weren't searched, and any of them can be far faster. The molecule is a precursor, a co-reactant or a possible by-product of a cycle that deposits a conductor, and may never have been made. Formulas show which atoms are joined, and no multiple bonds.", "method": {"program": "The DFT code, in Gaussian basis sets, with all electrons and scalar relativity (X2C), but for the values that are marked as in plane waves.", "search": "The learned potential OrbMol-v2 searched each species' shapes, conformers and spins. It also ranked the breaking of every bond outside a ring, and the usual eliminations, in which an atom or group moves through a ring of up to six to another that then leaves. It sought the saddles of up to six with low products. DFT followed the loss of each ligand from a metal, and what the potential found likeliest of the rest. Retro-ene steps, those that break two bonds of a ring, and most within one alkyl group weren't searched.", "structures": "The lowest few forms of each low spin, and the saddles, were relaxed in PBE0-D3(BJ), which also gave the harmonic vibrations. That used x2c-TZVPPall on C and H, and the energies' basis on other atoms.", "energies": "Single points on those structures, each with a search for lower electronic states, in x2c-TZVPPall (quadruple zeta from K on) with added diffuse functions, and with no counterpoise correction. Open shells are unrestricted, and so is a singlet where that lowers it. Each species has the spin that is lowest in ωB97M-V, which is the main method, and a saddle has the molecule's. ωB97M(2) is a double hybrid, which can fail badly for a partly filled d shell.", "CCSD(T)": "On restricted Hartree–Fock orbitals, in x2c-TZVPPall, plus MP2's change on going to x2c-QZVPPall with added diffuse functions. Hf to Hg instead have cc-pwCVTZ-PP and cc-pwCVQZ-PP, with core potentials. The valence is correlated, with any shells just under it. It isn't extrapolated to a complete basis.", "plane_waves": "Four functionals that are used on metals' surfaces are shown for comparison, and enter no rate. They are PAW single points on the same structures and spins, with 10 Å or more between periodic images, and cutoffs centred on 510 or 570 eV. RPBE has no dispersion, and optB88-vdW is close kin to rev-vdW-DF2, so their agreement shows little.", "thermal_terms": "An ideal gas of rigid rotors with unscaled harmonic vibrations, in one conformer. The entropy of modes under about 100 cm⁻¹ is damped by Grimme's formula. All the methods share these terms, and the spin–orbit shift.", "charges_and_bond_orders": "Intrinsic charges come from the DFT code's own form of intrinsic atomic orbitals, and bond orders are Wiberg–Mayer indices in similar orbitals.", "rates": "A channel with a saddle has transition-state theory's rate, with no tunnelling. One without is a rough ceiling, as no path was calculated: the equilibrium constant, times the rate at which its products would rejoin at every collision of hard spheres 5 Å across. That ceiling and kT/h cap every channel. A barrier to rejoining, a change of spin or the need to line up can make the real rate lower by powers of ten. Each is then slowed to 100 Pa of N2 by Lindemann and Hinshelwood's formula, with strong collisions and harmonic states. They're forward rates alone, and an error of 10 kJ/mol changes one 8-fold at 300 °C. The shared entropies' error can be tenfold too, and isn't in the spread."}, "check_against_measurements": "On 36 measured main-group bond enthalpies (nearly all to H, halogens or alkyls, and none of them to Ga or In), ωB97M-V is off by a mean of 10 kJ/mol (3.1%), and passes the marks that were set beforehand. Those had too few cases like this molecule's fastest channel to check it. Against 5 measured rates of silanes' and aluminium alkyls' eliminations at high pressure, the rates were off by a mean factor of 18.1 in ωB97M-V, 19.8 in PBE0-D3(BJ) and 86.0 in r²SCAN-D4. As free-energy barriers, in ωB97M-V, 8 differences between them of over 0.2 eV (0.68 on average) were 29% off, and 100% had the right sign. So ωB97M-V missed our pass mark (tenfold, with differences under 50% off and 85% right in sign). No transition metal's rate was checked, nor the slowing at low pressure.", "searched": {"starts_of_the_molecule": 14, "channels_ranked_by_the_learned_potential": 1, "saddles_sought": 0, "saddles_that_it_found": 0}, "channels": [{"reaction": "SiO → O + Si", "how": "a covalent bond breaks", "products_less_the_molecule": {"enthalpy_at_298_K_kJ_per_mol": {"ωB97M-V": 800.7, "PBE0-D3(BJ)": 760.2, "r²SCAN-D4": 780.6, "ωB97M(2)": 798.3, "CCSD(T)": 781.4}, "agreement": "They agree on its sign, and span 40 kJ/mol, or 5% of ωB97M-V's.", "the_same_in_plane_waves": {"rev-vdW-DF2": 823.8, "r²SCAN+rVV10": 785.8, "optB88-vdW": 815.9, "RPBE": 778.1}, "spin–orbit_shift_within_those_kJ_per_mol (only degenerate radicals' and atoms' first-order lowering)": -2.8, "PBE0-D3(BJ)_entropy_at_298_K_and_1_bar_J_per_mol_K": 117}, "ceiling_on_the_forward_rate_at_300_°C": {"log10_per_s_in_100_Pa_of_N2": {"ωB97M-V": -65.5, "PBE0-D3(BJ)": -61.9, "r²SCAN-D4": -63.7, "ωB97M(2)": -65.3, "CCSD(T)": -63.8}, "in_ωB97M-V": {"at_high_pressure": {"log10_per_s": -56.7, "Arrhenius_energy_kJ_per_mol": 802, "log10_of_the_prefactor_per_s": 16.4}, "log10_of_the_share_of_10_Pa_of_this_reactant_that_this_step_alone_would_split_at_equilibrium": -31.4}}}], "these_channels_together": {"conditions": "10 Pa of the vapour in 100 Pa of N2. In ωB97M-V at 300 °C the fastest is SiO → O + Si, which has only a ceiling. It's for single molecules, with no oligomer counted.", "fastest_of_them_at_300_°C": "the same in every method", "log10_of_the_ceiling_on_the_forward_rate_per_s": {"100 °C": {"ωB97M-V": -104.3, "PBE0-D3(BJ)": -98.6, "r²SCAN-D4": -101.5, "ωB97M(2)": -104.0, "CCSD(T)": -101.6}, "200 °C": {"ωB97M-V": -80.8, "PBE0-D3(BJ)": -76.3, "r²SCAN-D4": -78.6, "ωB97M(2)": -80.5, "CCSD(T)": -78.7}, "300 °C": {"ωB97M-V": -65.5, "PBE0-D3(BJ)": -61.9, "r²SCAN-D4": -63.7, "ωB97M(2)": -65.3, "CCSD(T)": -63.8}, "400 °C": {"ωB97M-V": -54.8, "PBE0-D3(BJ)": -51.7, "r²SCAN-D4": -53.2, "ωB97M(2)": -54.6, "CCSD(T)": -53.3}}, "spread_across_methods_in_powers_of_ten": {"100 °C": 5.7, "200 °C": 4.5, "300 °C": 3.7, "400 °C": 3.1}, "°C_at_which_the_ceiling_on_the_forward_rate_reaches_0.01_per_s": {"ωB97M-V": "over 800", "PBE0-D3(BJ)": "over 800", "r²SCAN-D4": "over 800", "ωB97M(2)": "over 800", "CCSD(T)": "over 800"}, "°C_at_which_SiO → O + Si_alone_would_split_1%_of_10_Pa_of_its_reactant_at_equilibrium": {"ωB97M-V": "over 800", "PBE0-D3(BJ)": "over 800", "r²SCAN-D4": "over 800", "ωB97M(2)": "over 800", "CCSD(T)": "over 800"}}, "species": [{"species": "SiO", "spin_in_ωB97M-V": "singlet", "in_PBE0-D3(BJ)": {"bond_lengths_Å": {"Si–O": [1.51]}, "dipole_moment_D": 3.14, "highest_filled_level_eV": -8.82, "orbital_gap_eV": 6.79, "zero_point_energy_kJ_per_mol": 7.6, "entropy_at_298_K_J_per_mol_K": 212, "atoms_Å": "O 0.000 0.000 0.000; Si -0.623 1.325 -0.361"}}, {"species": "O", "spin_in_ωB97M-V": "triplet", "other_low_spins'_electronic_energies_over_it_kJ_per_mol": {"broken-symmetry singlet": {"ωB97M-V": 85.8, "PBE0-D3(BJ)": 72.3, "r²SCAN-D4": 61.5, "ωB97M(2)": 87.5}}}, {"species": "Si", "spin_in_ωB97M-V": "triplet", "other_low_spins'_electronic_energies_over_it_kJ_per_mol": {"broken-symmetry singlet": {"ωB97M-V": 36.5, "PBE0-D3(BJ)": 24.8, "r²SCAN-D4": 25.7, "ωB97M(2)": 41.6}}}], "relaxed_again_in_plane_waves": {"method": "From the same search, relaxed in rev-vdW-DF2 with the spin held, and with vibrations by finite differences. Its entropy is harmonic, at 1 bar, with softer modes raised to 50 cm⁻¹.", "species": [{"species": "SiO", "in_rev-vdW-DF2": {"spin": "singlet", "entropy_at_298_K_J_per_mol_K": 212, "wavenumbers_cm⁻¹_(imaginary_as_negative)": "1201"}}]}, "run_times": ["search over shapes, conformers and spins, with the learned potential OrbMol-v2 (2 atoms): 10 s on 4 vCPUs (AMD EPYC).", "rev-vdW-DF2 relaxations and vibrations in plane waves, in the DFT code (2 atoms): 96 s on 8 vCPUs (AMD EPYC).", "single points in four functionals in plane waves, in the DFT code, 4 runs (1 to 2 atoms): 46 to 299 s each on 8 vCPUs (AMD EPYC).", "PBE0-D3(BJ) relaxations and vibrations, in the DFT code, 3 runs (1 to 2 atoms): 7 to 18 s each on 4 vCPUs (AMD EPYC).", "single points in four functionals, with PBE0's charges and bond orders, in the DFT code, 5 runs (1 to 2 atoms): 4 to 14 s each on 4 vCPUs (AMD EPYC).", "survey of the ways to fall apart, with the learned potential OrbMol-v2 (2 atoms): 17 s on 4 vCPUs (AMD EPYC).", "CCSD(T) in a triple-zeta basis, and MP2 in a quadruple-zeta one, in the DFT code, 3 runs (1 to 2 atoms): 3 to 5 s each on 4 vCPUs (AMD EPYC)."]}